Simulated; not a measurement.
{"material": "amorphous Si₈₆B₇Zr₇ oxynitride with 74% N", "family": "silicate glasses and oxynitrides", "design": {"base": "Si", "second": "B", "second_percent": 7, "third": "Zr", "third_percent": 7, "fourth": null, "fourth_percent": 0, "nitrogen": 74}, "nominal_atomic_percent": {"B": 2.88, "N": 43.6, "O": 15.32, "Si": 35.33, "Zr": 2.88}, "method": "One cell of this glass, which learned potentials quenched from the melt and DFT then relaxed. One cell's values scatter about the glass's. Springs kept the hot anions from pairing. So fast a quench leaves more disorder than a real glass has, and the composition may really crystallise or unmix. VASP then calculated the cells in r²SCAN+rVV10 at one k-point, without spin. A cell counts as relaxed if no force is over 0.15 eV/Å. A learned potential proposes how the ions follow a strain or a field, and directions in which it slides are pinned. That can leave one cell's modulus a fifth too high. The moduli are Voigt's averages, an upper bound. Neighbours are counted within 1.32 times the cation's usual distance to its three nearest anions, and their means are over the cations. The mean bond length averages each kind of bond's median. The formation energy is from the elements' crystals and molecules, whose runs had their own cutoff and k-meshes, with no correction. The electrons' responses are plain r²SCAN's. The spectrum is of independent electrons on a finer mesh, with the empty bands raised by HSE06's shift. Tauc's line is fitted where α is 30,000 to 200,000 per cm, and no gap is given where it ends well below the cells' lowest transitions. The index is at 633 nm, from ε∞ in a finite field, with that spectrum's dispersion.", "check_against_measurements": {"summary": "Against measurements on dense films and bulk glasses of oxides and oxynitrides, this method's mean error, and its root-mean-square error in a change, were: density 1% low and 5% (45 cases); Young's modulus 18% low and 21% (29 cases); index 1% high and 3% (34 cases); dielectric constant κ 3% low and 37% (76 cases); Tauc gap 13% low and 23% (31 cases, and 1 with no value). Over amorphous materials of all sorts, they were 1% high and 2% for 50 bond lengths, and 1% high and 13% for 53 coordination numbers. No formation energy or thermal conductivity was compared.", "properties": {"density": {"bar": "met", "least_change_taken_as_resolved": "12%"}, "Young's modulus": {"bar": "missed, with an error in a change of 21% (23% among films), against a bar of 11% and 64% for predicting no change", "least_change_taken_as_resolved": "26%"}, "refractive index": {"bar": "missed, with an error in a change of 4.1% among films, against a bar of 3.5% and 19% for predicting no change", "least_change_taken_as_resolved": "7%"}, "dielectric constant κ": {"bar": "missed, with an error in a change of 37% (45% among films), against a bar of 15% and 90% for predicting no change", "least_change_taken_as_resolved": "45%"}, "Tauc gap": {"bar": "missed, with an error in a change of 23%, against a bar of 9% and 39% for predicting no change", "least_change_taken_as_resolved": "26%"}, "mean bond length": {"bar": "missed, with an error in a change of 2.7% among films, against a bar of 2% and 22% for predicting no change", "least_change_taken_as_resolved": "4%"}, "mean coordination number": {"bar": "missed, with an error in a change of 13% (15% among films), against a bar of 10% and 69% for predicting no change", "least_change_taken_as_resolved": "17%"}}}, "atoms_in_the_cell": {"B": 3, "N": 43, "O": 16, "Si": 35, "Zr": 3}, "density_g_per_cm3": 3.034, "youngs_modulus_gpa": 190.396, "mean_coordination": 4.146, "mean_bond_length_angstrom": 1.75, "formation_energy_ev_per_atom": -1.509, "static_dielectric_constant": 8.214, "refractive_index": 1.951, "tauc_gap_ev": 3.953, "bulk_modulus_gpa": 139.102, "shear_modulus_gpa": 74.849, "electronic_dielectric_constant": 3.692, "hse06_gap_between_levels_at_gamma_ev": 3.854, "failures": [], "structure_from_the_learned_potential": {"cubic_cell_side_angstrom": 10.56, "positions_angstrom": {"B": [[10.508, 8.959, 3.144], [1.867, 9.852, 1.783], [7.622, 3.983, 10.032]], "N": [[7.706, 5.401, 10.171], [6.793, 6.274, 5.072], [6.424, 3.02, 3.045], [5.163, 0.303, 4.477], [1.631, 10.016, 7.98], [8.466, 2.463, 7.349], [6.49, 8.931, 6.631], [2.796, 9.674, 2.913], [4.839, 5.651, 3.04], [2.164, 4.984, 10.226], [4.076, 6.283, 6.393], [8.178, 3.985, 5.084], [10.434, 5.271, 0.668], [2.524, 4.247, 5.217], [8.627, 5.133, 7.168], [5.372, 6.827, 10.183], [7.195, 7.434, 2.951], [0.584, 8.669, 4.387], [6.516, 1.093, 6.907], [9.032, 7.537, 0.979], [9.214, 2.566, 2.987], [8.528, 3.173, 0.221], [4.685, 9.491, 0.05], [2.693, 6.955, 3.968], [9.138, 9.212, 3.147], [8.086, 7.615, 8.703], [8.948, 10.328, 7.636], [5.029, 0.71, 2.017], [4.796, 4.15, 0.727], [5.879, 3.92, 6.622], [9.438, 7.819, 6.672], [3.378, 6.821, 1.024], [6.657, 3.14, 9.202], [1.954, 0.207, 0.658], [9.618, 0.912, 1.037], [4.117, 1.816, 9.58], [7.179, 9.87, 1.675], [8.206, 5.124, 2.548], [2.218, 4.68, 2.407], [0.08, 1.337, 9.214], [4.331, 4.612, 8.892], [0.655, 9.044, 1.87], [6.21, 6.256, 7.587]], "O": [[1.547, 2.378, 3.97], [4.072, 2.955, 3.213], [4.965, 8.379, 2.392], [1.058, 7.537, 10.295], [2.222, 1.467, 6.242], [1.179, 6.572, 6.014], [8.475, 0.752, 4.997], [0.713, 2.782, 1.015], [2.775, 9.35, 5.519], [5.055, 8.039, 4.751], [4.148, 10.457, 7.195], [0.031, 6.004, 8.535], [0.198, 3.263, 6.246], [9.595, 6.518, 4.362], [6.764, 0.582, 10.077], [10.084, 9.41, 9.776]], "Si": [[8.225, 0.932, 6.55], [8.062, 8.506, 2.024], [5.65, 7.143, 3.517], [4.628, 7.928, 0.664], [2.567, 3.587, 3.626], [8.085, 6.297, 3.843], [6.778, 6.598, 9.217], [7.174, 5.035, 6.182], [1.301, 4.373, 0.992], [8.812, 5.786, 0.981], [9.568, 2.59, 1.385], [5.224, 4.121, 2.359], [9.235, 6.564, 7.853], [1.575, 2.795, 5.588], [0.583, 1.088, 0.246], [9.228, 3.714, 6.424], [0.823, 5.992, 9.927], [5.682, 7.325, 6.171], [2.257, 8.616, 4.178], [5.306, 1.717, 3.372], [8.037, 3.643, 3.435], [5.932, 10.493, 0.716], [4.487, 9.962, 3.027], [5.546, 10.419, 6.264], [10.477, 7.442, 5.388], [2.638, 5.992, 5.469], [10.457, 8.407, 0.443], [3.954, 5.513, 10.389], [2.556, 10.463, 6.667], [6.679, 2.706, 7.507], [0.045, 10.348, 8.5], [4.878, 5.148, 7.424], [4.937, 3.239, 9.771], [3.191, 6.142, 2.556], [8.128, 8.761, 7.384]], "Zr": [[3.309, 0.107, 9.534], [8.45, 0.501, 2.942], [8.443, 1.463, 9.575]]}}, "structure_relaxed_by_dft": {"cubic_cell_side_angstrom": 10.553, "positions_angstrom": {"B": [[10.507, 8.955, 3.139], [1.87, 9.841, 1.774], [7.62, 3.98, 10.032]], "N": [[7.694, 5.398, 10.175], [6.793, 6.278, 5.077], [6.426, 3.01, 3.05], [5.155, 0.307, 4.483], [1.619, 9.971, 7.955], [8.449, 2.462, 7.352], [6.475, 8.919, 6.631], [2.798, 9.658, 2.909], [4.839, 5.651, 3.043], [2.164, 4.992, 10.22], [4.069, 6.283, 6.386], [8.175, 3.996, 5.085], [10.421, 5.265, 0.675], [2.513, 4.248, 5.212], [8.624, 5.134, 7.173], [5.359, 6.829, 10.163], [7.197, 7.439, 2.96], [0.587, 8.671, 4.385], [6.506, 1.085, 6.901], [9.026, 7.539, 0.986], [9.227, 2.573, 2.984], [8.529, 3.165, 0.214], [4.682, 9.484, 0.041], [2.686, 6.944, 3.965], [9.138, 9.232, 3.151], [8.071, 7.609, 8.692], [8.941, 10.319, 7.619], [5.004, 0.714, 2.012], [4.799, 4.142, 0.735], [5.859, 3.908, 6.617], [9.433, 7.821, 6.669], [3.383, 6.815, 1.028], [6.648, 3.125, 9.213], [1.966, 0.201, 0.646], [9.615, 0.918, 1.018], [4.145, 1.798, 9.568], [7.162, 9.886, 1.694], [8.19, 5.123, 2.549], [2.225, 4.666, 2.399], [0.092, 1.33, 9.188], [4.326, 4.609, 8.895], [0.654, 9.045, 1.862], [6.204, 6.238, 7.575]], "O": [[1.546, 2.361, 3.974], [4.072, 2.959, 3.231], [4.973, 8.377, 2.376], [1.066, 7.539, 10.296], [2.229, 1.466, 6.252], [1.175, 6.574, 6.014], [8.45, 0.777, 4.989], [0.731, 2.775, 0.999], [2.789, 9.336, 5.512], [5.049, 8.039, 4.737], [4.141, 10.445, 7.192], [0.032, 6.013, 8.537], [0.192, 3.248, 6.25], [9.591, 6.531, 4.352], [6.774, 0.545, 10.052], [10.07, 9.398, 9.752]], "Si": [[8.212, 0.934, 6.549], [8.055, 8.518, 2.032], [5.649, 7.141, 3.507], [4.62, 7.926, 0.661], [2.561, 3.577, 3.624], [8.077, 6.292, 3.849], [6.773, 6.586, 9.211], [7.16, 5.039, 6.199], [1.302, 4.37, 0.988], [8.796, 5.787, 0.987], [9.578, 2.596, 1.38], [5.241, 4.128, 2.363], [9.23, 6.565, 7.85], [1.578, 2.793, 5.597], [0.588, 1.072, 0.231], [9.215, 3.71, 6.431], [0.821, 5.994, 9.93], [5.679, 7.321, 6.161], [2.258, 8.607, 4.173], [5.296, 1.711, 3.367], [8.041, 3.64, 3.438], [5.917, 10.491, 0.715], [4.485, 9.954, 3.032], [5.537, 10.406, 6.257], [10.47, 7.452, 5.384], [2.63, 5.997, 5.468], [10.446, 8.41, 0.441], [3.959, 5.512, 10.388], [2.548, 10.445, 6.658], [6.656, 2.695, 7.512], [0.047, 10.331, 8.474], [4.861, 5.138, 7.417], [4.938, 3.235, 9.775], [3.188, 6.136, 2.557], [8.118, 8.756, 7.376]], "Zr": [[3.322, 0.096, 9.512], [8.45, 0.518, 2.938], [8.442, 1.452, 9.573]]}}, "run_times": ["melt and quench on the learned potential PET-MAD-S 1.6 (with VASP's single points, to correct its pressure), 6 runs (100 to 102 atoms): 6,770 to 7,861 s each on 4 vCPUs (AMD EPYC).", "r²SCAN+rVV10 relaxation in VASP, 6 runs (100 to 102 atoms): 237 to 538 s each on 16 vCPUs (AMD EPYC).", "r²SCAN response to a field in VASP, 4 runs (100 to 102 atoms): 1,034 to 1,569 s each on 16 vCPUs (AMD EPYC).", "r²SCAN+rVV10 force constants in VASP, 4 runs (100 to 102 atoms): 300 to 538 s each on 16 vCPUs (AMD EPYC, Intel Xeon).", "r²SCAN+rVV10 elastic constants in VASP, 6 runs (100 to 102 atoms): 491 to 1,056 s each on 16 vCPUs (AMD EPYC, Intel Xeon).", "HSE06 levels in VASP, 4 runs (100 to 102 atoms): 127 to 248 s each on 16 vCPUs (AMD EPYC).", "r²SCAN optical spectrum in VASP, 4 runs (100 to 102 atoms): 533 to 943 s each on 16 vCPUs (AMD EPYC)."]}